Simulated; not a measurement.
{"property": "migration barrier of a dopant or an impurity", "host": "MgO", "host_structure": "rock-salt", "guest": "In", "defect": "interstitial In", "charge": 1, "unpaired_electrons": 0, "choice_of_charge": "A rough first look in r²SCAN tried the charges +3 and +1. This one was taken as the lowest of those over part of the gap. It needn't be the stable one at a given Fermi level.", "definition": "The highest point of the lowest path that was found on which the guest can travel without end in at least one direction, counted from the defect's lowest form (a form is a relaxed local minimum), at a fixed charge and spin. As for diffusion in equilibrium, the path needn't pass through that form, though a guest that starts there has to get out of it first. The guest may take a host atom's site while that atom stays beside it (within 3.3 Å for the lowest form, unless the path has a lower one, and about 4.7 Å on the way, or 0.3 Å more in the larger cell). It leaves out the energy to form the defect, and any trapping at others.", "method": "Plane-wave PAW DFT in our DFT code, on the host's r²SCAN lattice, with the supercell fixed and all atoms free. Forms were relaxed from many starts and joined by climbing-image elastic bands, in r²SCAN at 420 eV, in 128 sites with one mean-value k-point. The search then went on from its low forms and hops in 250 sites with the Γ point. In all it took 75 relaxations and 42 bands in r²SCAN. r²SCAN's barrier is from single points on the deciding structures, at 520 eV with one mean-value k-point. HSE06's adds to each of those the change from r²SCAN to HSE06 in the 128-site cell, where both relaxed the forms and the bands. HSE06 had no search of its own. The barrier has no spin polarisation. Single points at 420 eV, with the searches' k-points, then tested the lowest form and the highest saddle against r²SCAN's triplet and, if that lay under 2.5 eV above, against a start with opposite spins. Warnings about magnetism can come from those. A charged cell has a uniform background, and no correction, which would nearly cancel in a barrier. There is no zero-point, thermal, spin–orbit or added dispersion term.", "known_errors": "Against measured barriers of interstitials, r²SCAN missed 13 in covalent semiconductors, mostly silicon, by 0.11 eV on average (at worst 0.75 too low); 5 of H, Li and He in TiO₂, SnO₂ and In₂O₃ by 0.42 eV on average (at worst 1.15 too low); and 10 loosely measured ones, most in nitrides, by 0.43 eV on average (at worst 1.15 too low). HSE06 did about as well. None was of a halogen or in HfO₂, ZrO₂ or Al₂O₃, and a measured barrier can include trapping or be along a harder direction. The search can miss a lower form or path. A second one, with other random starts and twice the effort, moved 3 of 97 barriers by over 0.1 eV. VASP, on the same structures, came within 0.02 eV of 18 r²SCAN barriers of closed-shell defects in hosts with a gap, on average, and 0.11 at worst.", "migration_barrier_eV": {"r2SCAN": 1.19, "HSE06": 1.16}, "r2SCAN_barrier_is_for_travel": "in all three dimensions", "directions": {"about": "These are r²SCAN's as relaxed, and those by extent count from form A. Directions and planes are in the conventional cell, and stand for their equivalents, which together may span more dimensions than one path does. All but the lowest had a lighter search, and so are upper bounds.", "r2SCAN_barriers_by_extent_of_travel_eV": {"in all three dimensions": 1.18}}, "path": {"about": "Structures and energies here are r²SCAN's as relaxed, before the final single points, and energies count from form A. A letter stands for all of a form's copies by symmetry, and a hop may be taken either way. Up to five of the lowest forms are listed, with those on the path. Other atoms than those named may lie well off their sites.", "forms": {"A": {"r2SCAN_energy_eV": 0.0, "is": "In 0.7 Å from a site of Mg, with a displaced Mg atom 2.3 Å from it. Nearest to the guest are 3 O at 2.08 Å and 1 Mg at 2.27 Å."}, "B": {"r2SCAN_energy_eV": 1.07, "is": "In between the sites. Nearest to the guest are 4 O at 2.16 Å and 4 Mg at 2.38 to 2.39 Å."}}, "hops": [{"hop": 1, "between": ["A", "B"], "largest_moves": "In by 1.1 Å and Mg by 1.0 Å", "r2SCAN_energies_along_it_eV": [0.0, 0.23, 0.68, 1.01, 1.07]}, {"hop": 2, "between": ["A", "A"], "largest_moves": "Mg by 1.9 Å and In by 0.8 Å", "r2SCAN_energies_along_it_eV": [0.0, 0.64, 1.18, 1.0, 0.27, 0.0], "is_the_highest": true}], "a_sequence_of_hops_that_repeats": [1, 1, 2], "at_the_highest_saddle": "Nearest to the guest are 2 O at 2.06 Å, 1 Mg at 2.28 Å and 2 O at 2.37 Å."}, "r2SCAN_as_relaxed_by_sites_in_the_supercell_eV": {"128": 1.25, "250": 1.18, "128, for the larger cell's form and saddle": 1.26}, "structures": {"about": "The cells are the host's r²SCAN ones. The atoms are those within 4.5 Å of the guest, in Å from it, as r²SCAN relaxed them. The saddle needn't lie beside the lowest form.", "space_group": "Fm-3m (225)", "conventional_cell_ang": [[4.204, 0.0, 0.0], [0.0, 4.204, 0.0], [0.0, 0.0, 4.204]], "supercell_ang": [[0.0, 10.511, 10.511], [10.511, 0.0, 10.511], [10.511, 10.511, 0.0]], "lowest_form": ["In 0.00 0.00 0.00", "O 0.34 0.34 -2.03", "O -2.03 0.34 0.35", "O 0.34 -2.03 0.35", "Mg 1.31 1.31 1.31", "Mg -1.86 0.40 -1.86", "Mg 0.40 -1.86 -1.86", "Mg -1.86 -1.86 0.40", "O 0.46 0.46 2.76", "O 2.76 0.46 0.46", "O 0.46 2.76 0.46", "O -1.72 -1.72 -1.71", "Mg 0.39 2.50 -1.73", "Mg 2.50 0.39 -1.73", "Mg -1.73 2.51 0.39", "Mg 2.51 -1.73 0.39", "Mg -1.73 0.39 2.51", "Mg 0.39 -1.73 2.51", "O -1.71 2.47 -1.71", "O 2.47 -1.71 -1.71", "O -1.71 -1.71 2.48", "Mg 2.73 2.73 0.22", "Mg 0.22 2.73 2.73", "Mg 2.73 0.22 2.73", "O 2.50 2.50 -1.73", "O -1.74 2.50 2.50", "O 2.50 -1.74 2.50", "Mg 0.38 0.38 -3.94", "Mg -3.94 0.38 0.39", "Mg 0.38 -3.94 0.39", "O 2.46 2.46 2.46", "O -1.76 0.38 -3.88", "O 0.38 -1.76 -3.88", "O -3.88 0.38 -1.76", "O 0.38 -3.88 -1.76", "O -3.88 -1.76 0.39", "O -1.76 -3.88 0.39"], "highest_saddle": ["In 0.00 0.00 0.00", "O -2.03 0.00 -0.31", "O 0.31 0.00 2.03", "Mg 1.61 0.00 -1.61", "O 0.36 -2.31 -0.36", "O 0.36 2.31 -0.36", "Mg -1.88 0.00 1.88", "O 2.81 0.00 -0.20", "O 0.20 0.00 -2.81", "Mg 0.37 2.18 1.80", "Mg 0.37 -2.18 1.80", "Mg -1.80 -2.18 -0.37", "Mg -1.80 2.18 -0.37", "Mg -1.79 0.00 -2.52", "Mg 2.52 0.00 1.79", "O -1.74 -2.10 1.74", "O -1.74 2.10 1.74", "Mg 2.52 -2.12 -0.29", "Mg 0.29 -2.12 -2.52", "Mg 0.29 2.12 -2.52", "Mg 2.52 2.12 -0.29", "O -1.77 -2.11 -2.47", "O -1.77 2.11 -2.47", "O 2.47 2.11 1.77", "O 2.47 -2.11 1.77", "O 2.46 1.79 -2.46", "O 2.46 -1.79 -2.46", "Mg -3.95 0.00 -0.38", "Mg 0.38 0.00 3.95", "O -1.76 0.00 3.89", "O -3.89 0.00 1.76", "Mg 0.37 4.26 -0.37", "Mg 0.37 -4.26 -0.37", "Mg 3.10 0.00 -3.10", "O -3.88 -2.13 -0.37", "O 0.37 -2.13 3.88", "O -3.88 2.13 -0.37", "O 0.37 2.13 3.88"]}, "warnings_in_any_run_including_those_set_aside": {"cutoff_below_recommended": "The cutoff of 420 eV is below the recommended 500 eV.", "barrier_in_doubt": "The path is highest at an end point, so it has no barrier, to the accuracy of force_tolerance.", "neb_end_point": "The last end point is at least 1.091 eV higher than another geometry on the same side of the energy maximum, so the barrier from this end point is underestimated.", "lost_moment": "An atom or the cell lost its initial magnetic moment."}, "run_times": ["a first look at one charge, with several r²SCAN relaxations side by side, in our DFT code (129 atoms): 143 s on 16 vCPUs (AMD EPYC).", "a stretch of the search, which is many r²SCAN relaxations and elastic bands, in our DFT code, 2 runs (129 to 251 atoms): 793 to 5,907 s each on 16 vCPUs (AMD EPYC).", "r²SCAN single point, in our DFT code, 2 runs (129 atoms): 28 to 30 s each on 16 vCPUs (AMD EPYC).", "r²SCAN single point, at the higher cutoff and on the finer mesh, in our DFT code, 3 runs (251 atoms): 45 to 54 s each on 16 vCPUs (AMD EPYC).", "relaxations in r²SCAN and then in HSE06, in our DFT code (129 atoms): 113 s on 16 vCPUs (AMD EPYC).", "elastic bands in r²SCAN and then in HSE06, with their ends' relaxations, in our DFT code, 2 runs (129 atoms): 369 to 513 s each on 16 vCPUs (AMD EPYC).", "HSE06 single point, in our DFT code (129 atoms): 90 s on 16 vCPUs (AMD EPYC).", "r²SCAN single points that test a closed shell against spin-polarised states, in our DFT code, 2 runs (129 to 251 atoms): 69 to 139 s each on 16 vCPUs (AMD EPYC).", "r²SCAN and HSE06 single points that test a closed shell against spin-polarised states, in our DFT code (129 atoms): 296 s on 16 vCPUs (AMD EPYC)."]}